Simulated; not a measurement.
{"material": "MoSi₂N₄ on MgAl₂Se₄", "family": "stacked monolayers of unlike semiconductors", "design": {"first": "MgAl2Se4", "second": "MoSi2N4"}, "what": "The band offsets of one monolayer on another. The barrier for an electron is the second sheet's conduction edge less the first's, and for a hole the first's valence edge less the second's. Where a sheet's two faces are of different elements, the one named last faces the other sheet. A polar sheet's free structure may be given either way up. No sheet's stability was tested. Structures are Cartesian, in Å.", "method": "Each free sheet is relaxed in r²SCAN+rVV10 within its structure type, after a rough relaxation in PBEsol. Its band edges against the vacuum are HSE06's, with r²SCAN's shift by spin–orbit coupling. A slightly strained common cell, relaxed in r²SCAN+rVV10, adds the dipole that joining makes. It stands for a twisted or incommensurate stack, on which the spacing and binding depend. The sheets' mixing of states and screening of each other are left out, as are excitons, and an alloy is one ordered cell. All is in VASP, without spin polarisation.", "check_against_measurements": {"summary": "No barrier for electrons was scored against a measurement in this family. Five between dichalcogenides of Mo, W or Pt were missed by 0.07 eV on average (Baranowski 2017, Li 2021, Catanzaro 2023, Zhao 2024, Zhang 2025). The one that was found for another sheet, from MoS₂ into BN, is converted from two measurements for holes that disagree (Xing 2020, Huberich 2026), and the calculation is 1.3 eV under their mean. The barrier for holes failed its check, mostly through doubtful measurements that it missed by up to 2.8 eV, as from WSe₂ into SnS₂ (Zribi 2019). It was 0.4 to 0.5 eV too small into BN from three dichalcogenides (Ulstrup 2019, Sushko 2020, Magorrian 2022), and 0.4 too large from MoSe₂ into PbI₂ (Xiao 2020). From WS₂ into GaS it is 0.97 eV, against 0.58 for stoichiometric GaS and 0.92 for a sulphur-poor film (Lu 2021). The least change below is a guess from those misses. No binding energy was checked.", "properties": {"barrier for electrons": {"bar": "unchecked", "least_change_taken_as_resolved": "0.6 eV"}}, "failed": {"barrier for holes": "an error in a change of 1.12 eV, against a bar of 0.35 and 1.07 for predicting no change, mostly through three doubtful measurements among nine"}}, "caution": "Some of these results are doubtful; see the notes after them.", "first": {"name": "MgAl2Se4", "formula": "MgAl2Se4", "structure_type": "octahedra between two planes of tetrahedra", "edges_against_the_facing_vacuum_eV": {"r2SCAN": {"valence": -5.153, "conduction": -3.225}, "HSE06": {"valence": -5.462, "conduction": -3.23}, "HSE06_with_spin_orbit_shift": {"valence": -5.329, "conduction": -3.228}}, "edges_in_this_cell's_zone": ["Γ", "Γ"], "gap_eV": 2.101, "least_direct_gap_eV": 2.101, "vacuum_rise_from_far_to_facing_side_eV": 0.0, "before_relaxing": {"symbols": ["Mg", "Se", "Se", "Al", "Al", "Se", "Se"], "cell": [[3.92225, 0.0, 0.0], [-1.961125, 3.396768, 0.0], [0.0, 0.0, 23.64387]], "positions": [[0.0, 0.0, 11.821935], [1.961125, 1.132256, 13.259772], [-0.0, 2.264512, 10.384098], [1.961125, 1.132256, 15.570261], [-0.0, 2.264512, 8.073609], [0.0, 0.0, 16.64387], [0.0, 0.0, 7.0]]}, "relaxed": {"symbols": ["Mg", "Se", "Se", "Al", "Al", "Se", "Se"], "cell": [[3.870182, 0.0, 0.0], [-1.935091, 3.351676, 0.0], [0.0, 0.0, 23.573022]], "positions": [[0.0, 0.0, 11.786511], [1.935091, 1.117225, 13.23052], [0.0, 2.234451, 10.342501], [1.935091, 1.117225, 15.516418], [0.0, 2.234451, 8.056604], [0.0, 0.0, 16.573022], [0.0, 0.0, 7.0]]}}, "second": {"name": "MoSi2N4", "formula": "MoSi2N4", "structure_type": "seven planes, like MoSi₂N₄", "edges_against_the_facing_vacuum_eV": {"r2SCAN": {"valence": -5.444, "conduction": -3.516}, "HSE06": {"valence": -5.892, "conduction": -3.493}, "HSE06_with_spin_orbit_shift": {"valence": -5.893, "conduction": -3.497}}, "edges_in_this_cell's_zone": ["Γ", "K"], "gap_eV": 2.396, "least_direct_gap_eV": 2.538, "vacuum_rise_from_far_to_facing_side_eV": -0.0, "before_relaxing": {"symbols": ["N", "Si", "N", "Mo", "N", "Si", "N"], "cell": [[2.9484, 0.0, 0.0], [-1.4742, 2.553389, 0.0], [0.0, 0.0, 21.283563]], "positions": [[1.4742, 0.85113, 7.0], [0.0, 1.70226, 7.643982], [0.0, 1.70226, 9.463982], [0.0, 0.0, 10.641782], [0.0, 1.70226, 11.819581], [0.0, 1.70226, 13.639581], [1.4742, 0.85113, 14.283563]]}, "relaxed": {"symbols": ["N", "Si", "N", "Mo", "N", "Si", "N"], "cell": [[2.891217, 0.0, 0.0], [-1.445609, 2.503867, 0.0], [0.0, 0.0, 20.957404]], "positions": [[1.445609, 0.834622, 7.0], [0.0, 1.669245, 7.495911], [0.0, 1.669245, 9.231317], [0.0, -0.0, 10.478702], [0.0, 1.669245, 11.726088], [0.0, 1.669245, 13.461494], [1.445609, 0.834622, 13.957404]]}}, "alignment": "type II, with electrons in MoSi₂N₄ and holes in MgAl₂Se₄, 1.75 eV apart", "barriers_from_first_into_second_eV": {"electron": -0.351, "hole": 0.646}, "stack": {"principal_strains": [[-0.0059, -0.0059], [0.006, 0.006]], "spacing_A": 3.366, "rigid_binding_meV_per_A2": 15.56, "rise_of_second_sheet_by_the_dipole_eV": -0.082, "before_relaxing": {"symbols": ["Mg", "Se", "Se", "Al", "Al", "Se", "Se", "Mg", "Se", "Se", "Al", "Al", "Se", "Se", "Mg", "Se", "Se", "Al", "Al", "Se", "Se", "Mg", "Se", "Se", "Al", "Al", "Se", "Se", "N", "Si", "N", "Mo", "N", "Si", "N", "N", "Si", "N", "Mo", "N", "Si", "N", "N", "Si", "N", "Mo", "N", "Si", "N", "N", "Si", "N", "Mo", "N", "Si", "N", "N", "Si", "N", "Mo", "N", "Si", "N", "N", "Si", "N", "Mo", "N", "Si", "N", "N", "Si", "N", "Mo", "N", "Si", "N"], "cell": [[7.695036, 0.0, 0.0], [-3.847519, 6.664098, 0.0], [0.0, 0.0, 33.662426]], "positions": [[0.0, 0.0, 11.786511], [1.923759, 1.110683, 13.23052], [-0.0, 2.221366, 10.342501], [1.923759, 1.110683, 15.516418], [-0.0, 2.221366, 8.056604], [0.0, 0.0, 16.573022], [0.0, 0.0, 7.0], [-1.923759, 3.332049, 11.786511], [-0.0, 4.442731, 13.23052], [-1.92376, 5.553415, 10.342501], [-0.0, 4.442731, 15.516418], [-1.92376, 5.553415, 8.056604], [-1.923759, 3.332049, 16.573022], [-1.923759, 3.332049, 7.0], [3.847518, 0.0, 11.786511], [5.771277, 1.110683, 13.23052], [3.847518, 2.221366, 10.342501], [5.771277, 1.110683, 15.516418], [3.847518, 2.221366, 8.056604], [3.847518, 0.0, 16.573022], [3.847518, 0.0, 7.0], [1.923759, 3.332049, 11.786511], [3.847518, 4.442731, 13.23052], [1.923759, 5.553415, 10.342501], [3.847518, 4.442731, 15.516418], [1.923759, 5.553415, 8.056604], [1.923759, 3.332049, 16.573022], [1.923759, 3.332049, 7.0], [4.157518, 2.391367, 26.662426], [4.707163, 0.804676, 26.166515], [4.707163, 0.804676, 24.431109], [5.806454, 2.074028, 23.183724], [4.707163, 0.804676, 21.936338], [4.707163, 0.804676, 20.200932], [4.157518, 2.391367, 19.705022], [1.958936, 4.295394, 26.662426], [2.508581, 2.708704, 26.166515], [2.508581, 2.708704, 24.431109], [3.607872, 3.978056, 23.183724], [2.508581, 2.708704, 21.936338], [2.508581, 2.708704, 20.200932], [1.958936, 4.295394, 19.705022], [1.40929, 1.439353, 26.662426], [-1.888583, 6.51676, 26.166515], [-1.888583, 6.51676, 24.431109], [3.058227, 1.122014, 23.183724], [-1.888583, 6.51676, 21.936338], [-1.888583, 6.51676, 20.200932], [1.40929, 1.439353, 19.705022], [-0.239646, 6.199422, 26.662426], [0.309999, 4.612732, 26.166515], [0.309999, 4.612732, 24.431109], [1.40929, 5.882084, 23.183724], [0.309999, 4.612732, 21.936338], [0.309999, 4.612732, 20.200932], [-0.239646, 6.199422, 19.705022], [-0.789291, 3.34338, 26.662426], [-0.239646, 1.75669, 26.166515], [-0.239646, 1.75669, 24.431109], [0.859645, 3.026042, 23.183724], [-0.239646, 1.75669, 21.936338], [-0.239646, 1.75669, 20.200932], [-0.789291, 3.34338, 19.705022], [6.3561, 0.487339, 26.662426], [3.058226, 5.564746, 26.166515], [3.058226, 5.564746, 24.431109], [0.31, 0.17, 23.183724], [3.058226, 5.564746, 21.936338], [3.058226, 5.564746, 20.200932], [6.3561, 0.487339, 19.705022], [4.707163, 5.247408, 26.662426], [5.256808, 3.660718, 26.166515], [5.256808, 3.660718, 24.431109], [-1.338937, 4.93007, 23.183724], [5.256808, 3.660718, 21.936338], [5.256808, 3.660718, 20.200932], [4.707163, 5.247408, 19.705022]]}, "relaxed": {"symbols": ["Mg", "Se", "Se", "Al", "Al", "Se", "Se", "Mg", "Se", "Se", "Al", "Al", "Se", "Se", "Mg", "Se", "Se", "Al", "Al", "Se", "Se", "Mg", "Se", "Se", "Al", "Al", "Se", "Se", "N", "Si", "N", "Mo", "N", "Si", "N", "N", "Si", "N", "Mo", "N", "Si", "N", "N", "Si", "N", "Mo", "N", "Si", "N", "N", "Si", "N", "Mo", "N", "Si", "N", "N", "Si", "N", "Mo", "N", "Si", "N", "N", "Si", "N", "Mo", "N", "Si", "N", "N", "Si", "N", "Mo", "N", "Si", "N"], "cell": [[7.695036, 0.0, 0.0], [-3.847519, 6.664098, 0.0], [0.0, 0.0, 33.885477]], "positions": [[0.001062, 0.000612, 11.786653], [1.923462, 1.110455, 13.234282], [0.000383, 2.221375, 10.345377], [1.923327, 1.110771, 15.516073], [-3.5e-05, 2.221375, 8.064018], [0.000775, -7.4e-05, 16.583247], [-5e-05, -4.2e-05, 7.000069], [-1.922907, 3.332325, 11.786516], [-0.000144, 4.442761, 13.235998], [-1.92337, 5.553274, 10.345469], [-0.000277, 4.442318, 15.518455], [-1.923773, 5.553309, 8.064005], [-1.927285, 3.333132, 16.582219], [-1.923776, 3.332003, 7.0], [3.848368, 0.00068, 11.786537], [5.771821, 1.111227, 13.234751], [3.847892, 2.221316, 10.345373], [5.771665, 1.110766, 15.516779], [3.84749, 2.221342, 8.063952], [3.850142, 0.00338, 16.576439], [3.847458, -4.5e-05, 7.000028], [1.924875, 3.332315, 11.786546], [3.847004, 4.443051, 13.235155], [1.924072, 5.553368, 10.345545], [3.847621, 4.442667, 15.51742], [1.923675, 5.553373, 8.06402], [1.923638, 3.327377, 16.58073], [1.923741, 3.332047, 7.000039], [4.157422, 2.391574, 26.884659], [4.707105, 0.804464, 26.395602], [4.706881, 0.804604, 24.658414], [5.806371, 2.073963, 23.413593], [4.706978, 0.805362, 22.171126], [4.705638, 0.803647, 20.434969], [4.156443, 2.390181, 19.940599], [1.959028, 4.295727, 26.88524], [2.508175, 2.709386, 26.395447], [2.508784, 2.708361, 24.658117], [3.607992, 3.977895, 23.41276], [2.508479, 2.708669, 22.168809], [2.508229, 2.709916, 20.431438], [1.958526, 4.299691, 19.951434], [1.409107, 1.439687, 26.885067], [-1.888778, 6.517263, 26.394733], [-1.888438, 6.516464, 24.657838], [3.05805, 1.121978, 23.413618], [-1.890616, 6.51694, 22.171065], [-1.889739, 6.515286, 20.435233], [1.409677, 1.438207, 19.941589], [-0.239736, 6.19963, 26.885172], [0.309983, 4.612993, 26.39512], [0.309716, 4.612488, 24.658001], [1.409404, 5.882176, 23.414254], [0.310005, 4.611837, 22.173921], [0.310782, 4.61251, 20.439756], [-0.24154, 6.196235, 19.957881], [-0.789215, 3.343491, 26.885477], [-0.239841, 1.757027, 26.395007], [-0.239758, 1.756624, 24.658031], [0.859887, 3.025598, 23.414277], [-0.23925, 1.755579, 22.169856], [-0.239275, 1.756427, 20.43351], [-0.78497, 3.343297, 19.948897], [6.356278, 0.487287, 26.884994], [3.058535, 5.564849, 26.394702], [3.058415, 5.564391, 24.657628], [0.309992, 0.169983, 23.414485], [3.059401, 5.565832, 22.169887], [3.057917, 5.566558, 20.433548], [6.353182, 0.489347, 19.944395], [-2.987612, 5.247906, 26.88478], [5.257008, 3.660846, 26.395003], [5.256441, 3.660748, 24.657624], [-1.339341, 4.929713, 23.413881], [5.257127, 3.659953, 22.168369], [5.257725, 3.659553, 20.430349], [-2.987919, 5.246196, 19.942339]]}}, "notes_on_the_results": {"warnings": ["One barrier is too near zero for this method to settle the type of alignment."]}, "run_times": ["r²SCAN+rVV10 relaxation of a free sheet in VASP, on 8×8 k-points (7 atoms): 272 s on 16 vCPUs (AMD EPYC).", "r²SCAN and HSE06 bands of a free sheet in VASP, on 12×12 k-points (7 atoms): 394 s on 16 vCPUs (AMD EPYC).", "r²SCAN bands of a free sheet with spin–orbit coupling in VASP, on 24×24 k-points (7 atoms): 183 s on 16 vCPUs (AMD EPYC).", "r²SCAN+rVV10 relaxation of a free sheet in VASP, on 11×11 k-points (7 atoms): 274 s on 16 vCPUs (AMD EPYC).", "r²SCAN and HSE06 bands of a free sheet in VASP, on 18×18 k-points (7 atoms): 652 s on 16 vCPUs (AMD EPYC).", "r²SCAN bands of a free sheet with spin–orbit coupling in VASP, on 36×36 k-points (7 atoms): 865 s on 16 vCPUs (AMD EPYC).", "r²SCAN+rVV10 search for the stack's spacing in VASP, on 3×3 k-points (77 atoms): 1,651 s on 16 vCPUs (AMD EPYC).", "r²SCAN+rVV10 relaxation of the stack in VASP, on 3×3 k-points (77 atoms): 1,236 s on 16 vCPUs (AMD EPYC).", "r²SCAN+rVV10 energy and dipole of the stack in VASP, on 3×3 k-points (77 atoms): 815 s on 16 vCPUs (AMD EPYC).", "r²SCAN+rVV10 energy and dipole of the stack's lower sheet in VASP, on 3×3 k-points (28 atoms): 339 s on 16 vCPUs (Intel Xeon).", "r²SCAN+rVV10 energy and dipole of the stack's upper sheet in VASP, on 3×3 k-points (49 atoms): 524 s on 16 vCPUs (Intel Xeon)."]}